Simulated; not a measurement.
{"formula": "Rb2TiSi3O9", "space_group": "P6_3/m", "property": "surface energy and band edges", "of": {"face": "(1 0 -1 0)", "termination": "half a plane of O, with O at 0.50 Å beneath it as cut"}, "method": {"name": "r²SCAN on a slab, with HSE06 for the band edges that are marked so", "program": "dft", "known_error": "In our tests on ten faces, ionisation energies were on average 0.4 eV off in HSE06 and 0.8 in r²SCAN, and up to 1.1 and 1.7 too low (MgO), and seven faces' affinities 0.3 and 0.4 eV off on average, and up to 0.9 and 1.2; the surface energy is untested."}, "notes": ["The band edges are the crystal's own, and leave out the face's states in the gap.", "The cut leaves half of one plane on each side, and a face that ends in a whole plane can have very different values.", "The cut breaks 23.2 Rb–O (2.94 to 3.44 Å) and 5.8 Si–O (1.66 Å) bonds per nm², for the two new faces together.", "The slab is bare and stoichiometric. A learned potential (PET-OMat) chose its cut and starting positions, from which r²SCAN relaxed it, with its middle held. A reconstruction may have been missed.", "The remaining notes are on the crystal's structure and ground state.", "In a wide-gap oxide of Ti, V, Nb, Ta, Mo or W, the gap in r²SCAN is typically 0 to 15% below the measured edge of absorption, by our tests."], "caution": "Some of these results are doubtful; see the notes after them.", "structure": {"cell": {"a": 6.905, "c": 9.99}, "sites": [["Rb", "4f", "1/3", "2/3", 0.0586], ["Ti", "2b", 0, 0, 0], ["Si", "6h", 0.3783, 0.1371, 0.25], ["O", "6h", 0.4962, 0.4117, 0.25], ["O", "12i", 0.0344, 0.788, 0.613]], "relaxed_in": "r²SCAN", "starting_structure": "a measured one from the Crystallography Open Database", "slab": {"atoms": 90, "thickness_A": 17.9, "surface_cell": {"a": 6.91, "b": 9.99, "gamma": 90.0}}}, "values": {"surface_energy_J_per_m2": 0.96, "ionisation_energy_eV": 6.44, "electron_affinity_eV": 2.67, "ionisation_energy_hse06_eV": 7.26, "electron_affinity_hse06_eV": 2.15, "gap_at_face_eV": 3.33, "filled_surface_states_above_valence_top_eV": 0.27, "empty_surface_states_below_conduction_bottom_eV": 0.18, "tensile_surface_stress_averaged_over_directions_N_per_m": 1.2, "outer_atoms_move_out_from_slab_middle_A": {"O": -0.29}}, "ground_state": {"method": "r²SCAN", "program": "dft", "energy_above_hull_meV_per_atom": 0, "magnetic_order": "none"}, "notes_on_the_results": {"notes": ["Relaxing forms new Si–O bonds of 1.71 Å in place of severed ones.", "It moves O atoms by up to 1.5 Å, so the values are of a face that has rearranged, and may no longer end as it was cut.", "The surface stress isn't converged with thickness: a thinner slab gives 0.8 N/m."]}, "run_times": {"this_property": ["The learned potential PET-OMat, first guess at the structure, which DFT may not use (30 atoms): 20 s on 4 vCPUs (AMD EPYC).", "The learned potential PET-OMat, screening and relaxations of candidate slabs, 5 runs: from 3.3 min (at most 128 atoms, 1 face) to 15 min (at most 128 atoms, 9 faces) on 16 vCPUs, summing to 41 min.", "r²SCAN relaxation in a fixed cell (60 atoms, 6 k-points, cell with vacuum, 6 steps): 52 s on 4 vCPUs (Intel Xeon 6975P-C).", "r²SCAN relaxation in a fixed cell, 7 runs (cell with vacuum): from 46 s (90 atoms, 4 k-points, 8 steps) to 5.9 min (90 atoms, 6 k-points, 24 steps) on 16 vCPUs, summing to 17 min.", "r²SCAN single point, 7 runs: from 25 s (30 atoms, 30 k-points) to 82 s (60 atoms, 20 k-points) on 4 vCPUs, summing to 4.5 min.", "r²SCAN single point, 15 runs: from 11 s (60 atoms, 4 k-points, cell with vacuum) to 11 min (180 atoms, 20 k-points, cell with vacuum) on 16 vCPUs, summing to 35 min.", "r²SCAN single point with band energies, 4 runs (cell with vacuum): from 69 s (90 atoms, 9 k-points, bands at 14 k-points) to 4.9 min (150 atoms, 6 k-points, bands at 12 k-points) on 16 vCPUs, summing to 11 min.", "r²SCAN single point with band energies, 2 runs (30 atoms, bands at 1 k-point): 19 s (18 k-points) and 20 s (3×3×3 k-mesh) on 4 vCPUs (Intel Xeon).", "HSE06 single point with band energies (30 atoms, 18 k-points, bands at 1 k-point): 38 s on 16 vCPUs (Intel Xeon).", "HSE06 single point, 2 runs (cell with vacuum): 44 s (60 atoms, 4 k-points) and 2.7 min (90 atoms, 2 k-points) on 16 vCPUs.", "Together these used 29 vCPU-hours.", "These runs were for 6 cuts of its faces together."]}}